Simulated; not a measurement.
{"material": "amorphous SiO₂/largely crystalline HfO₂ with an oxide layer of 50% Ge and 50% V, at 3.6×10¹⁴ cations/cm²", "family": "thinner and thicker dipole layers between amorphous silica and largely crystalline hafnia", "design": {"dopant": "V", "codopant": "Ge", "share": 50, "cations": 4}, "added_cations_1e14_per_cm2": {"Ge": 1.81, "V": 1.81}, "method": "Learned potentials made this structure. NEP89 quenched the two films, and PET-MAD relaxed them, and then, with every mass set to 25 u, melted the middle of the stack at 5000 K, held it at 3200 K for 4.5 ps, cooled it to 1400 K in 9 ps and then to 100 K, and relaxed it. r²SCAN at 500 eV (PAW, Γ point, dipole correction) then relaxed it for up to 12 steps, towards 0.12 eV/Å. Atoms tagged 0 stayed where the potentials put them, and those tagged 2 moved as one body. The undoped stacks' and crystalline oxides' values were calculated beforehand in the DFT code, with the same PAW files. A threshold shift is the vacuum step of a blank, which is the same stack with a layer of HfO₂, less this stack's. The blank's layer has as many cations as this one. What HSE06 adds to the blank is taken from a blank with eight. No cell was tested for whether bonds still join the silica to the hafnia.", "check_against_measurements": "At this dose the method failed its check. With La, Al and Y, mean shifts from the blank were 0.165 V off, where predicting no shift gives 0.166, though the three came out in the measured order. From the stack with no layer, which wasn't the check's zero, they were 0.05 V off. The measured values were interpolated or scaled from other doses, and the other elements and quantities are unchecked at this one. No measured shift was compared for Ge. No measured shift was compared for V.", "limits": "There is no silicon channel, gate metal or fixed charge, and the layer was put at the interface by hand. The potentials have no explicit long-range electrostatics. PET-MAD's energies favour large dipoles more than r²SCAN's do, so it probably exaggerates differences between layers. The slab's free faces can set its gap. The melt's height is fixed by an assumed volume for each oxide, which the added thickness mostly repeats.", "note": "This is one small glass. Its step scatters from glass to glass by 0.6 to 1.2 V, depending on the layer, so only the mean of many is a prediction. A state's shares are as the DFT code divides it among the atoms, and another division would give other shares.", "zero_of_the_shifts": "The blank only adds HfO₂ to HfO₂, which should shift nothing, yet its vacuum step lies 0.21 ± 0.05 V from that of the stack with no layer, for an unknown cause. So the zero of these shifts is unsure by about that much, and those from the blank were mostly more negative than the measured ones. This layer's mean shift is negative from the blank and positive from the stack with no layer, so the calculation doesn't show which way it moves a threshold.", "threshold_shift_of_all_cells_V": {"mean": -0.14, "standard_error": 0.072, "cells": 121, "mean_from_the_stack_with_no_layer": 0.063}, "r2SCAN": {"vacuum_step_hafnia_less_silica_eV": -1.876, "slab_gap_eV": 2.858, "highest_filled_state_shares": {"O": 0.95, "Si": 0.0, "Hf": 0.05, "Ge": 0.0, "V": 0.0}, "lowest_empty_state_shares": {"O": 0.29, "Si": 0.01, "Hf": 0.02, "Ge": 0.0, "V": 0.68}, "threshold_shift_V": 0.479, "largest_force_left_eV_per_angstrom": 0.11, "dopants": {"Ge": {"effective_coordination_number": 4.0, "oxygen_bond_angstrom": 1.753, "share_of_its_oxygens_on_Si": 0.62, "share_of_its_oxygens_on_Hf": 0.38}, "V": {"effective_coordination_number": 3.75, "oxygen_bond_angstrom": 1.702, "share_of_its_oxygens_on_Si": 0.5, "share_of_its_oxygens_on_Hf": 0.38}}, "Si_O_Si_bridges": 42, "oxygens_on_one_Si": 12, "O_O_bonds": 0}, "structure_from_the_learned_potentials": {"cell_angstrom": [10.5, 10.5, 28.0], "elements": "O Si Si Si O O O Si O O O Si Si O Si O Si Si Si O Si O O Si O O O Si Si O O O O O Si O O Si O O Si O O O O Si O O Si O O O O Si O Si O O O Si Si O O Si O O O O O O O O O O O O O O O Hf O O O Hf O O O Hf O O Hf O Hf O O O O Hf O O O Hf O O Hf O O Hf Hf Hf O O O Hf O Hf O O O O O Hf Hf Hf Hf O O O Hf Hf O O Hf O O O Hf Hf Hf O Hf O O O O Ge O V O O O O Ge V O O O", "tags": "0011110000011011100100011010011000111010011111001101010011111000110111101221211111121212122121112112222112212112212122121212211112221222112122211111111111111", "positions_angstrom": [[3.377, 3.662, 5.842], [4.443, 4.417, 6.826], [7.081, 6.506, 9.039], [3.645, 0.961, 12.334], [8.239, 5.937, 13.775], [3.034, 4.958, 12.875], [4.053, 10.207, 8.29], [3.452, 9.07, 7.287], [10.32, 10.194, 5.655], [0.429, 7.787, 6.938], [9.6, 4.135, 7.153], [6.963, 8.575, 10.949], [4.989, 10.336, 9.658], [0.727, 4.237, 5.198], [6.394, 4.378, 11.36], [4.205, 0.677, 10.822], [0.441, 7.67, 11.224], [1.226, 7.245, 8.287], [0.24, 4.218, 8.272], [6.53, 5.572, 10.247], [5.361, 7.169, 6.77], [0.87, 9.965, 8.11], [9.397, 2.346, 5.164], [8.511, 7.303, 12.981], [0.747, 1.305, 9.929], [4.699, 8.564, 6.383], [8.414, 1.947, 10.341], [9.644, 3.925, 5.566], [10.428, 0.563, 8.785], [0.692, 9.061, 12.041], [9.049, 10.316, 9.168], [4.219, 6.012, 6.703], [7.773, 5.666, 7.797], [6.551, 6.678, 5.778], [1.358, 2.244, 11.095], [5.275, 3.4, 10.633], [9.922, 3.986, 9.627], [0.819, 9.331, 6.61], [4.414, 2.103, 13.169], [2.749, 7.837, 8.125], [1.814, 3.294, 6.044], [7.806, 7.74, 9.813], [2.08, 1.371, 12.235], [5.122, 8.266, 14.502], [5.763, 4.602, 12.854], [3.084, 6.062, 11.72], [6.019, 4.172, 6.433], [0.948, 5.666, 8.383], [7.841, 0.505, 9.986], [6.39, 0.588, 9.237], [9.992, 1.498, 7.532], [9.557, 7.032, 11.758], [1.41, 1.772, 5.634], [3.89, 3.939, 9.932], [2.364, 9.515, 6.159], [7.235, 5.285, 6.288], [3.629, 10.032, 13.149], [2.527, 3.164, 10.403], [0.54, 7.854, 9.635], [9.208, 3.238, 10.879], [7.128, 3.55, 16.179], [4.112, 3.984, 8.35], [5.928, 7.349, 8.298], [10.37, 1.303, 5.95], [7.977, 4.001, 11.598], [4.039, 7.347, 12.15], [1.483, 3.366, 7.642], [7.641, 10.021, 11.257], [5.459, 8.942, 10.401], [0.043, 2.949, 11.77], [3.664, 5.496, 10.344], [8.346, 4.826, 5.171], [7.192, 2.703, 17.615], [3.508, 5.303, 21.018], [0.006, 0.052, 21.015], [0.041, 0.656, 17.434], [7.006, 7.83, 20.828], [5.631, 6.29, 19.202], [2.878, 1.641, 16.814], [3.078, 5.276, 17.967], [3.88, 6.959, 17.275], [1.934, 6.501, 19.12], [1.067, 10.0, 14.874], [0.007, 3.829, 22.404], [1.608, 9.232, 18.339], [8.756, 2.535, 22.775], [8.368, 6.034, 19.122], [1.757, 1.166, 21.298], [5.413, 8.918, 18.539], [5.256, 7.788, 22.783], [3.508, 3.828, 22.401], [6.497, 0.185, 16.582], [5.259, 1.165, 21.298], [3.693, 4.3, 15.19], [1.581, 5.519, 16.642], [1.771, 1.223, 19.283], [3.506, 2.577, 20.814], [6.979, 0.786, 18.355], [2.526, 7.466, 14.333], [1.761, 4.976, 22.835], [3.507, 0.05, 21.012], [8.757, 6.421, 21.315], [1.756, 2.535, 22.768], [5.198, 1.224, 19.173], [10.343, 6.007, 17.882], [8.757, 10.232, 22.832], [0.008, 5.305, 21.022], [7.281, 7.743, 18.59], [0.006, 9.085, 22.41], [1.848, 0.001, 16.622], [7.08, 7.761, 12.342], [5.257, 2.534, 22.77], [10.5, 2.58, 20.817], [2.128, 5.46, 14.653], [5.258, 4.974, 22.833], [10.146, 9.702, 18.842], [10.498, 7.832, 20.829], [8.754, 7.789, 22.79], [6.01, 2.986, 15.181], [7.006, 2.578, 20.815], [4.638, 3.942, 18.434], [8.756, 1.168, 21.3], [6.641, 4.592, 18.783], [5.259, 6.417, 21.311], [7.008, 3.827, 22.403], [9.519, 6.173, 16.17], [9.802, 4.092, 18.134], [8.939, 1.314, 19.24], [5.529, 9.009, 16.399], [3.507, 9.084, 22.407], [7.009, 5.304, 21.02], [1.758, 10.23, 22.829], [0.134, 2.448, 18.669], [5.256, 10.23, 22.83], [1.754, 7.789, 22.782], [8.759, 4.976, 22.836], [3.465, 2.244, 18.605], [3.422, 8.303, 18.591], [7.007, 9.083, 22.409], [6.806, 4.991, 16.884], [1.757, 6.418, 21.312], [7.008, 0.05, 21.015], [3.505, 7.828, 20.826], [8.068, 9.593, 18.81], [0.366, 4.791, 14.149], [9.304, 5.074, 14.855], [3.561, 9.461, 16.794], [10.44, 9.712, 13.551], [6.966, 7.753, 16.702], [8.541, 3.592, 15.381], [9.733, 7.937, 18.125], [1.589, 6.61, 11.603], [4.837, 3.598, 14.019], [3.775, 8.328, 13.546], [9.203, 8.467, 13.898], [9.7, 0.56, 13.225], [1.946, 3.653, 18.589]]}, "structure_after_r2SCAN": {"cell_angstrom": [10.5, 10.5, 28.0], "elements": "O Si Si Si O O O Si O O O Si Si O Si O Si Si Si O Si O O Si O O O Si Si O O O O O Si O O Si O O Si O O O O Si O O Si O O O O Si O Si O O O Si Si O O Si O O O O O O O O O O O O O O O Hf O O O Hf O O O Hf O O Hf O Hf O O O O Hf O O O Hf O O Hf O O Hf Hf Hf O O O Hf O Hf O O O O O Hf Hf Hf Hf O O O Hf Hf O O Hf O O O Hf Hf Hf O Hf O O O O Ge O V O O O O Ge V O O O", "tags": "0011110000011011100100011010011000111010011111001101010011111000110111101221211111121212122121112112222112212112212122121212211112221222112122211111111111111", "positions_angstrom": [[3.377, 3.662, 5.842], [4.443, 4.417, 6.826], [7.085, 6.507, 9.034], [3.702, 0.922, 12.325], [8.361, 5.943, 13.801], [3.136, 4.953, 12.804], [4.053, 10.207, 8.29], [3.452, 9.07, 7.287], [10.32, 10.194, 5.655], [0.429, 7.787, 6.938], [9.6, 4.135, 7.153], [7.007, 8.56, 10.947], [5.014, 10.32, 9.645], [0.727, 4.237, 5.198], [6.431, 4.381, 11.359], [4.245, 0.668, 10.809], [0.501, 7.723, 11.232], [1.226, 7.245, 8.287], [0.24, 4.218, 8.272], [6.536, 5.588, 10.258], [5.361, 7.169, 6.77], [0.87, 9.965, 8.11], [9.397, 2.346, 5.164], [8.605, 7.299, 12.978], [0.765, 1.294, 9.93], [4.699, 8.564, 6.383], [8.429, 1.93, 10.384], [9.644, 3.925, 5.566], [10.428, 0.563, 8.785], [0.654, 9.155, 12.005], [9.056, 10.315, 9.172], [4.219, 6.012, 6.703], [7.773, 5.666, 7.797], [6.551, 6.678, 5.778], [1.395, 2.233, 11.091], [5.276, 3.432, 10.649], [9.941, 3.958, 9.627], [0.819, 9.331, 6.61], [4.51, 2.019, 13.188], [2.749, 7.837, 8.125], [1.814, 3.294, 6.044], [7.836, 7.733, 9.798], [2.147, 1.371, 12.226], [5.386, 8.297, 14.416], [5.866, 4.542, 12.887], [3.176, 6.103, 11.697], [6.019, 4.172, 6.433], [0.948, 5.666, 8.383], [7.855, 0.499, 9.997], [6.412, 0.581, 9.236], [9.992, 1.498, 7.532], [9.65, 7.015, 11.761], [1.41, 1.772, 5.634], [3.895, 3.959, 9.93], [2.364, 9.515, 6.159], [7.235, 5.285, 6.288], [3.688, 9.974, 13.112], [2.541, 3.174, 10.397], [0.56, 7.855, 9.64], [9.241, 3.222, 10.887], [7.41, 3.4, 16.079], [4.112, 3.984, 8.35], [5.928, 7.349, 8.298], [10.37, 1.303, 5.95], [8.018, 4.019, 11.574], [4.236, 7.298, 12.151], [1.483, 3.366, 7.642], [7.668, 10.012, 11.266], [5.502, 8.936, 10.399], [0.078, 2.926, 11.774], [3.654, 5.529, 10.288], [8.346, 4.826, 5.171], [7.565, 2.532, 17.492], [3.92, 5.077, 20.942], [0.419, -0.174, 20.939], [0.426, 0.438, 17.385], [7.419, 7.605, 20.752], [6.011, 6.068, 19.138], [3.245, 1.41, 16.744], [3.44, 5.019, 17.768], [4.252, 6.714, 17.156], [2.382, 6.257, 19.028], [1.278, 9.812, 14.856], [0.42, 3.603, 22.328], [1.946, 8.963, 18.24], [9.168, 2.31, 22.699], [8.738, 5.775, 19.036], [2.169, 0.94, 21.222], [5.782, 8.661, 18.455], [5.669, 7.562, 22.707], [3.92, 3.602, 22.325], [6.879, 0.015, 16.526], [5.671, 0.939, 21.222], [3.866, 4.216, 15.174], [1.832, 5.335, 16.574], [2.183, 0.973, 19.206], [3.918, 2.351, 20.738], [7.396, 0.634, 18.277], [2.787, 7.41, 14.374], [2.173, 4.75, 22.759], [3.919, -0.176, 20.936], [9.17, 6.195, 21.239], [2.169, 2.309, 22.692], [5.605, 1.012, 19.094], [10.67, 5.779, 17.832], [9.17, 10.006, 22.756], [0.42, 5.079, 20.946], [7.695, 7.548, 18.496], [0.419, 8.859, 22.334], [2.208, -0.228, 16.562], [7.171, 7.734, 12.33], [5.67, 2.308, 22.694], [10.912, 2.355, 20.741], [2.308, 5.415, 14.588], [5.67, 4.749, 22.757], [10.528, 9.479, 18.797], [10.911, 7.606, 20.753], [9.167, 7.563, 22.714], [6.216, 2.851, 15.155], [7.418, 2.353, 20.739], [5.006, 3.715, 18.309], [9.169, 0.942, 21.224], [7.008, 4.393, 18.702], [5.672, 6.191, 21.235], [7.421, 3.602, 22.327], [9.758, 6.001, 16.18], [10.179, 3.847, 18.048], [9.337, 1.118, 19.176], [5.908, 8.847, 16.352], [3.92, 8.858, 22.331], [7.422, 5.078, 20.944], [2.171, 10.005, 22.753], [0.546, 2.229, 18.59], [5.668, 10.004, 22.754], [2.167, 7.563, 22.706], [9.171, 4.751, 22.76], [3.866, 2.014, 18.528], [3.784, 8.028, 18.5], [7.42, 8.857, 22.333], [7.116, 4.83, 16.812], [2.17, 6.192, 21.236], [7.42, -0.176, 20.939], [3.917, 7.602, 20.75], [8.445, 9.422, 18.693], [0.533, 4.846, 14.032], [9.48, 5.035, 14.779], [3.923, 9.243, 16.751], [10.544, 9.711, 13.605], [7.348, 7.585, 16.614], [8.765, 3.494, 15.194], [10.037, 7.702, 18.158], [1.731, 6.779, 11.659], [5.018, 3.481, 14.04], [3.987, 8.294, 13.536], [9.282, 8.476, 13.892], [9.844, 0.611, 13.439], [2.337, 3.418, 18.501]]}, "run_times": ["melt and quench of 2 cells with the learned potential PET-MAD, 64 runs (157 atoms): 1,964 to 4,456 s each on 4 vCPUs (AMD EPYC, Intel Xeon).", "r²SCAN relaxation, 128 runs (157 atoms): 90 to 927 s each on 16 vCPUs (AMD EPYC, Intel Xeon).", "HSE06 single point, 4 runs (157 atoms): 409 to 701 s each on 16 vCPUs (AMD EPYC)."]}